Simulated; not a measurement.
{"formula": "CaC6", "space_group": "R-3m", "property": "Bader charges", "method": {"name": "r²SCAN, with Bader's analysis of the density", "program": "our DFT code", "known_error": "In our tests on over 100 crystals, our DFT code's and VASP's mean charges of an element differed by 0.01 e in the median, and by about 0.3 e at most, in perchlorates, where our DFT code's match a calculation with all the electrons."}, "notes": ["A Bader charge is not an oxidation state: in a salt it's usually smaller, and in an alloy it also counts how the atoms share the space.", "Our own script averages the atoms' charges, and gives any maximum of the density on a bond between two like atoms of a non-metal or metalloid to those atoms.", "Electrons between the atoms, as in an electride, count as an atom's unless the density has a maximum there."], "structure": {"cell": {"a": 4.329, "c": 13.372}, "sites": [["Ca", "3a", 0, 0, 0], ["C", "18g", 0.3332, 0, 0.5]], "relaxed_in": "r²SCAN", "starting_structure": "a calculated one from the Materials Cloud three-dimensional crystals database, as copied in the data set Massive Atomic Diversity"}, "values": {"mean_charges_e": {"Ca": 1.36, "C": -0.23}, "mean_basin_volumes_Å3": {"Ca": 15.4, "C": 9.5}}, "ground_state": {"method": "r²SCAN", "program": "our DFT code", "energy_above_hull_meV_per_atom": 37, "magnetic_order": "none"}, "run_times": {"this_property": ["Our DFT code, r²SCAN single point with Bader charges (7 atoms, 1,600 k-points): 6 s on 4 vCPUs (AMD EPYC)."]}}